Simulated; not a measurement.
{"formula": "Ag5SbS4", "space_group": "Cmc2_1", "property": "point defect", "of": {"defect": "interstitial Sb"}, "method": {"name": "r²SCAN supercell at one k-point, searched from several starting structures in PBEsol, corrected for its size, and set against HSE06's band edges", "program": "VASP 6.6.1, with our DFT code for the band edges and the permittivity, and pydefect 0.10.1 for the correction"}, "notes": ["Charges from +3 to +1 were calculated, in a supercell of 60 atoms whose images lie 11.5 Å apart. There, at one mean-value k-point, away from Γ, VASP relaxed eleven defect structures with PBEsol, and then, with r²SCAN, the best at each charge that the defect held. A relaxation stops, often at its first step in the second functional, once it is predicted to gain under 4 meV more in the first or 8 meV in the second, and that gain is counted. One that runs out of steps may have up to 50 meV left. The size correction (after Kumagai and Oba) uses a static permittivity taken as 15.2 to 19.0 by axis. In our DFT code's perturbation theory with r²SCAN a polar vibration is too near zero in frequency to fix the permittivity, and that vibration is taken as real and very soft.", "The band edges are HSE06's, by our DFT code, 1.6 eV apart. Aligned by the mean electrostatic potential, HSE06's valence-band top lies 0.45 eV below r²SCAN's, and its conduction-band bottom 0.11 eV above r²SCAN's, whose gap is 1.00 eV with the supercell's settings. These values leave out spin–orbit coupling, which narrows the ground state's gap by 0.03 eV. Unless it is said below, a deep level stays put while those edges move, so its depth changes by that edge's shift.", "Each charge's spin was chosen at a k-point that splits degenerate levels, and in PBEsol unless another came close there, so a higher one may be the true one. Only its likeliest places were calculated, so a lower one may have been missed. Only the nearest neighbours are listed, so longer bonds may be left out.", "The remaining notes are on the crystal's structure and ground state.", "r²SCAN puts Cu's and Ag's filled d levels too high, so such a compound's gap is typically 0.6 to 1.1 eV too narrow, and can close."], "caution": "Some of these results are doubtful; see the notes after them.", "structure": {"cell": {"a": 7.79, "b": 12.387, "c": 8.811}, "sites": [["Ag", "4a", 0, 0.1426, 0], ["Ag", "8b", 0.1927, 0.0592, 0.3485], ["Ag", "8b", 0.1845, 0.3776, 0.161], ["Sb", "4a", 0, 0.3267, 0.5645], ["S", "4a", 0, 0.0254, 0.6522], ["S", "4a", 0, 0.4843, 0.9713], ["S", "8b", 0.2318, 0.2659, 0.3974]], "relaxed_in": "r²SCAN", "starting_structure": "a measured one from the Crystallography Open Database"}, "values": {"stable_charges": null, "transition_levels": null, "formation_energy_with_fermi_level_at_valence_band_top_eV": null, "formation_energy_with_fermi_level_in_mid_gap_eV": null}, "ground_state": {"method": "r²SCAN", "program": "our DFT code", "energy_above_hull_meV_per_atom": 8, "magnetic_order": "none"}, "notes_on_the_results": {"notes": ["The defect's levels aren't settled, since at a charge of +3 and +1 the whole cell rearranged. Started from the same rearrangement, the perfect supercell gains nothing that matters in PBEsol, so the rearrangement is the defect's own, and reaches too far for this cell.", "The study goes on without counting those runs of the defect, so none of the numbers below is settled. That leaves no calculated state at a charge of +1, though one there may be stable. It may lie far lower, so any formation energy below may be far too high, and any charge beyond those that were calculated is a guess. As the Fermi level rises through the gap, the defect's charge goes from +3 to +2, then +1, then 0. (+3/+2) lies 0.36 eV above the valence-band top and 1.20 eV below the conduction-band bottom. (+2/+1) isn't settled: at a charge of +1, a state that holds its electron may be missing. (+1/0) isn't settled: at a charge of +1, a state that holds its electron may be missing. It isn't known whether the defect can turn negative. But one of the defect's orbitals is on the border between those that move with their band edge and those that don't, which leaves its level (+3/+2) unsettled.", "At a charge of +3, it has 1 S at 2.39 Å and 2 Ag at 2.80 Å, and 2 Ag atoms have moved 1.0 to 1.2 Å away from it. At a charge of +2, with one unpaired electron, it has 1 S at 2.39 Å and 3 Ag at 2.76 to 2.88 Å, and 2 Ag atoms have moved 0.9 to 1.1 Å away from it.", "Formation energy, not settled: 2.79 eV with the Fermi level in mid-gap (0.87 eV at the valence-band top and 4.28 eV or less at the conduction-band bottom), under the conditions of growth that favour the defect most, with a chemical potential, counted from the element at 0 K, of −0.40 eV for Sb, in equilibrium with elemental Ag, solid Ag₂S from the Materials Project and solid Ag₃SbS₃ from the Materials Project. Under the conditions that favour it least, it costs 0.51 eV more. These energies put the crystal 8 meV per atom above its competing phases of other formulas, which is within the functional's error, so it is taken as level with them, which narrows the chemical potentials' range or fixes them.", "At a charge of +3 the defect can capture an electron from the conduction-band bottom, which frees 1.20 eV. Its luminescence isn't settled, since its level (+3/+2) turns on whether one of its orbitals moves with a band edge, which is in doubt, so these numbers are only for information. The atoms then move, by 3.9 amu^½ Å in mass-weighted distance, and give 0.13 eV to phonons, so the emission peaks at 1.07 eV. Of that relaxation, 0.06 eV is the correction for the cell's size, mostly for the ions' polarisation beyond it. The motion and its forces are only those within the cell. They relax too little within the cell for the phonons' energy to be told from noise, but by a classical estimate the band is 0.19 eV wide at half its height at 300 K. As it came, that energy is 19 meV, for a Huang–Rhys factor of 6.6, which is only for information. The two states' parabolas cross 2.3 eV up, which is the classical barrier to capture without light. Any error in HSE06's gap passes into these energies.", "At a charge of +3 and +1 at least one starting structure didn't settle, or rearranged the whole cell, and is left out. The search stops at a charge of +3, though the defect has more electrons to lose. So a level may be missing, and the formation energy too high where the Fermi level is low.", "These further numbers aren't settled. States at a charge of +3 and +1 aren't counted, since the whole cell rearranged. If they are counted, then by r²SCAN's own states, at +3, +2 and +1, (+2/+1) lies 0.04 eV inside the valence band, and (+3/+1) lies 0.47 eV above the valence-band top. The formation energy in mid-gap is then 1.97 eV, under the conditions of growth that favour the defect most."], "on_the_method": {"known_error": "This sort of defect wasn't checked systematically, but donors' levels deeper than 0.1 eV were 0.4 eV from measured ones on average, and anion vacancies' 0.6 eV; formation energies were 0.5 eV off for Schottky and Frenkel pairs, nearly all in halides, and a like calculation of neutral oxygen vacancies was 0.8 eV off."}}, "run_times": {"this_property": ["Our DFT code, r²SCAN single point (20 atoms, 36 k-points): 21 s on 4 vCPUs (AMD EPYC).", "Our DFT code, HSE06 single point with band energies (20 atoms, 45 k-points, bands at 1 k-point): 5.5 min on 16 vCPUs (AMD EPYC).", "Our DFT code, r²SCAN single point with band energies (20 atoms, 48 k-points, bands at 4 k-points): 32 s on 4 vCPUs (AMD EPYC).", "Our DFT code, r²SCAN DFPT Γ-point phonons, permittivity and Born charges with their ground state (20 atoms, 60 k-points, further k-points of its own for the field's response): 5.0 min on 16 vCPUs (AMD EPYC).", "Our DFT code, r²SCAN DFPT Γ-point phonons with their ground state (20 atoms, 240 k-points): 7.7 min on 16 vCPUs (AMD EPYC).", "pydefect, finite-size charge corrections, 17 runs: 2 to 3 s each on 4 vCPUs, summing to 35 s.", "Its runs, timed or not, include those on the perfect crystal, and any on an element, but not those behind its hull of competing phases."]}}